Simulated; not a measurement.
{"formula": "Fe2Pt8In", "space_group": "C2/m", "property": "electric field gradients and quadrupole couplings", "method": {"name": "r²SCAN", "program": "dft", "known_error": "These runs use the DFT code's usual PAW data, as the ground state did."}, "notes": ["The gradients are for atoms at rest. Vzz is the tensor's principal value of largest size. A coupling is the size of eQVzz/h, for the isotope's tabulated quadrupole moment Q (Stone, IAEA, INDC(NDS)-0833, 2021). A site's number counts its element's sites in the structure's order.", "Spin–orbit coupling is left out, which can move the gradients at and beside Pt and In. In our tests it moved some heavy elements' by next to nothing, and Bi's in Bi₂Se₃ by over half.", "The gradients are those of the magnetic state, whose order, uneven filling of the orbitals or slight distortion can give a site a gradient or an asymmetry that the structure's symmetry forbids. Where it makes a site's atoms differ, the largest is given. An NQR line leaves out the hyperfine field of that order, which would split it.", "The remaining notes are on the crystal's structure and ground state.", "r²SCAN puts the magnetic metals Cr, Fe and Co too low in energy beside many of their compounds, so one that has been made can seem unstable, most of all where that element is among its competing phases.", "r²SCAN can give a metal moments that are too large, or that the real one lacks, and can choose the wrong order."], "caution": "Some of these results are doubtful; see the notes after them.", "values": {"sites": {"Fe": {"Vzz_1e21_V_per_m2": -1.25, "asymmetry": 0.18}, "Pt1": {"Vzz_1e21_V_per_m2": 5.63, "asymmetry": 0.22, "Vzz_axis": "at 48° to its shortest bond (to Fe)"}, "Pt2": {"Vzz_1e21_V_per_m2": 3.64, "asymmetry": 0.35, "Vzz_axis": "at 55° to its shortest bond (to Fe)"}, "Pt3": {"Vzz_1e21_V_per_m2": -9.41, "asymmetry": 0.84, "Vzz_axis": "at 81° to its shortest bond (to Fe)"}, "Pt4": {"Vzz_1e21_V_per_m2": 5.95, "asymmetry": 0.79, "Vzz_axis": "at 48° to its shortest bond (to Fe)"}, "In": {"Vzz_1e21_V_per_m2": -5.69, "asymmetry": 0.16, "isotope": "115In", "quadrupole_coupling_size_MHz": 106, "highest_NQR_line_MHz": 17.7}}}, "structure": {"cell": {"a": 14.066, "b": 3.961, "c": 6.268, "beta": 106.1}, "sites": [["Fe", "4i", 0.2752, 0, 0.3505], ["Pt", "4i", 0.1008, 0, 0.4647], ["Pt", "4i", 0.1828, 0, 0.9198], ["Pt", "4i", 0.3526, 0, 0.7913], ["Pt", "4i", 0.4523, 0, 0.2782], ["In", "2a", 0, 0, 0]], "relaxed_in": "r²SCAN", "starting_structure": "a calculated one from the Alexandria database"}, "ground_state": {"method": "r²SCAN", "program": "dft", "energy_above_hull_meV_per_atom": 55, "magnetic_order": "ferromagnetic"}, "notes_on_the_results": {"notes": ["By Löwdin's projections in the DFT code, Pt1's d orbitals hold 9.04 electrons, and dxy + dx²−y² − (dxz + dyz)/2 − dz² is −0.05, with z along the axis of Vzz; Pt3's d orbitals hold 9.06 electrons, and dxy + dx²−y² − (dxz + dyz)/2 − dz² is +0.03, with z along the axis of Vzz; Pt4's d orbitals hold 9.06 electrons, and dxy + dx²−y² − (dxz + dyz)/2 − dz² is 0.00, with z along the axis of Vzz. These counts move charge from anions to cations, so they compare only between sites with like neighbours, and to about 0.03 electron. A positive imbalance makes Vzz more positive, but uneven p orbitals, which aren't counted, often outweigh it.", "The gradient at Pt1, Pt2, Pt3 and Pt4 is what is left of large parts that cancel.", "At Fe and In, a coarser mesh of k-points may change the gradient by up to a quarter, or by 0.04 × 10²¹ V/m² where it is small.", "We haven't compared a gradient at Pt1, Pt2, Pt3 and Pt4 with measurement, so the known error doesn't cover it.", "Where the asymmetry is near 1, Vzz's sign and axis say little."]}, "run_times": {"this_property": ["r²SCAN single point with electric field gradients (11 atoms, 1,250 k-points, spin-polarised): 4.0 min on 16 vCPUs (Intel Xeon).", "r²SCAN single point with electric field gradients on a coarser k-mesh as a check (11 atoms, 600 k-points, spin-polarised): 78 s on 16 vCPUs (Intel Xeon).", "r²SCAN single point (11 atoms, 640 k-points, spin-polarised): 78 s on 16 vCPUs (AMD EPYC).", "Together these used 1.8 vCPU-hours."]}}